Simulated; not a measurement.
{"formula": "Ba6Sr7", "space_group": "R-3m", "property": "relaxed structure and formation energy", "method": {"name": "r²SCAN", "program": "dft", "known_error": "On alloys and other crystals with few anions or none in our tests, it missed measured formation enthalpies by 0.05 eV per atom and volumes by 1.5% on average. Its competing phases and elements may have used any of our builds. Put on one zero, their energies agreed within 0.13 meV per atom in nine of ten, but about one magnetic run in fifty ended in another state."}, "notes": ["A learned potential took the relaxation's first steps, and DFT finished it. No distortion of lower symmetry was looked for, except any that an order of spins or orbitals brings, so the crystal may be unstable against one.", "The hull is built from a list of measured and predicted phases of these elements, in the same method. Most of those were relaxed by a learned potential and then loosely by DFT, which in a few left the potential's cell as it was.", "The states at the Fermi level are averaged over about 0.1 eV.", "A label such as Ba1 counts that element's sites, in the structure's order.", "The formation energy is relative to bcc Ba and fcc Sr (ferromagnetic in r²SCAN, unlike the real metal; the moments lower that metal by about 8 meV per Sr atom).", "Our list of phases has no other structure of this formula, so none was compared."], "caution": "Some of these results are doubtful; see the notes after them.", "values": {"formation_energy_eV_per_atom": 0.006, "energy_above_hull_meV_per_atom": 20, "cohesive_energy_eV_per_atom": 1.9, "band_gap_eV": 0.0, "states_at_fermi_level_per_eV_per_atom": 0.77, "unenhanced_sommerfeld_coefficient_mJ_per_K2_per_mol_of_atoms": 1.81, "density_g_per_cm3": 2.83, "volume_Å3_per_atom": 64.97, "magnetic_order": "ferromagnetic", "kind_of_order_is_decided_in_this_method": false, "net_moment_μB_per_formula_unit": 0.84, "dimensions_of_bonding": 3, "is_polar": false, "nearest_neighbours_Å": {"Sr–Sr": 4.07, "Ba–Ba": 4.08, "Ba–Sr": 4.5}, "neighbours": {"Ba1": "6 Sr (3 at 4.53 and 3 at 4.63 Å) and 9 Ba (3 at 4.72, 3 at 5.12 and 3 at 5.16 Å)", "Ba2": "4 Ba (1 at 4.51 and 3 at 4.95 Å) and 12 Sr (3 at 4.74, 3 at 4.78 and 6 at 4.86 Å)", "Ba3": "8 Ba (2 at 4.08 to 4.51 and 6 at 5.12 to 5.16 Å) and 6 Sr at 4.50 Å", "Sr1": "6 Sr at 4.12 Å and 6 Ba at 4.78 Å [icosahedron]", "Sr2": "5 Sr (2 at 4.07, 2 at 4.10 and 1 at 4.12 Å) and 7 Ba at 4.50 to 4.86 Å [icosahedron]"}, "lowest_mixture_of_other_formulas": [{"formula": "Ba13Sr2", "space_group": "P-1", "share_of_atoms": 0.5, "formation_energy_eV_per_atom": -0.022, "structure_is_from": "Alexandria"}, {"formula": "BaSr17", "space_group": "C2/m", "share_of_atoms": 0.499, "formation_energy_eV_per_atom": -0.006, "structure_is_by_analogy": true}], "energy_above_that_mixture_meV_per_atom": 20}, "structure": {"cell": {"a": 8.176, "c": 43.765}, "sites": [["Ba", "6c", 0, 0, 0.1678], ["Ba", "6c", 0, 0, 0.3504], ["Ba", "6c", 0, 0, 0.4534], ["Sr", "3a", 0, 0, 0], ["Sr", "18h", 0.166, 0.834, 0.7437]], "relaxed_in": "r²SCAN", "before_relaxation": {"source": "a calculated one from the Alexandria database", "space_group": "R-3m", "cell": {"a": 7.998, "c": 43.238}, "sites": [["Ba", "6c", 0, 0, 0.1665], ["Ba", "6c", 0, 0, 0.35], ["Ba", "6c", 0, 0, 0.453], ["Sr", "3a", 0, 0, 0], ["Sr", "18h", 0.1658, 0.8342, 0.7438]]}}, "notes_on_the_results": {"notes": ["The relaxed crystal is itself among the listed phases, one from Alexandria.", "The magnetic order is undecided, since no other order was obtained on this structure. DFT often gives a metal weak moments that the real one lacks, so this one's may not be real.", "A distortion to a lower symmetry shifts atoms by up to 0.10 Å, which is averaged out in the structure that is given."]}, "run_times": {"relaxation_and_ground_state": ["The learned potential PET-MAD, first guess at the structure, which DFT may not use (13 atoms): 16 s on 4 vCPUs (AMD EPYC).", "r²SCAN single point, 2 runs (13 atoms): 14 s (49 k-points, light settings) and 46 s (16 k-points, spin-polarised) on 4 vCPUs (AMD EPYC).", "r²SCAN single point, 21 runs (spin-polarised, light settings): from 15 s (13 atoms, 49 k-points) to 3.5 min (26 atoms, 64 k-points) on 16 vCPUs, summing to 23 min.", "r²SCAN relaxation, 9 runs: from 13 s (13 atoms, 108 k-points, 2 steps) to 3.9 min (26 atoms, 98 k-points, spin-polarised, 5 steps) on 16 vCPUs (AMD EPYC), summing to 11 min.", "r²SCAN single point with band energies (13 atoms, 196 k-points, bands at 35 k-points, spin-polarised): 2.2 min on 16 vCPUs (AMD EPYC).", "Together these used 9.5 vCPU-hours."]}}